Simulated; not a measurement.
{"formula": "MgSiN2", "space_group": "I-42d", "property": "piezoelectric response", "method": {"name": "r²SCAN, from the Berry phases and stresses of strained cells, the Born charges and the vibrations at Γ, at 0 K", "program": "dft", "known_error": "In our tests of r²SCAN on three crystals like wurtzite, d₃₃ was 2 to 20% from the measured one, and a soft crystal's coefficients, or those whose electrons' and atoms' parts largely cancel, can be much further off."}, "notes": ["The coefficients are the independent ones of one domain, in Voigt's notation, with x along a and y in the plane of a and b. e is for a held strain, and d for a free crystal. Both change sign in the inverted crystal.", "The remaining notes are on the crystal's structure and ground state.", "The gap in r²SCAN is typically 20 to 30% too narrow, by our tests."], "values": {"largest_longitudinal_e_C_per_m2": 0.87, "largest_longitudinal_d_pC_per_N": 3.1, "largest_shear_d_pC_per_N": 10.2, "size_of_hydrostatic_d_pC_per_N": 0.0, "largest_longitudinal_g_mV_m_per_N": 38.3, "largest_thickness_coupling_k2_percent": 2.4, "largest_shear_thickness_coupling_k2_percent": 6.2, "largest_clamped_film_e31f_C_per_m2": 1.24, "largest_harvesting_figure_GPa": 17.5, "e_C_per_m2": {"e14": 0.51, "e36": 1.24}, "d_pC_per_N": {"d14": 2.8, "d36": 10.2}, "elastic_constants_GPa": {"C11": 327, "C12": 98.1, "C13": 162, "C33": 213, "C44": 182, "C66": 122}}, "structure": {"cell": {"a": 4.592, "c": 8.012}, "sites": [["Mg", "4a", 0, 0, 0], ["Si", "4b", 0, 0, 0.5], ["N", "8d", 0.3126, 0.25, 0.125]], "relaxed_in": "r²SCAN", "starting_structure": "a calculated one from the Materials Project"}, "ground_state": {"method": "r²SCAN", "program": "dft", "energy_above_hull_meV_per_atom": 33, "magnetic_order": "none"}, "notes_on_the_results": {"notes": ["The longitudinal e is largest in size along (x, y, z) = (0.58, 0.58, 0.58), at +0.87 C/m². Of that, −0.59 comes from the electrons with the atoms held, and +1.46 from the atoms' shifts.", "A plate's most nearly longitudinal thickness vibration has a coupling k² of up to 2.4%, with the plate's normal along (x, y, z) = (0.58, 0.58, 0.57). Along it, the static permittivity with the cell held is 8.5, and the stiffness against stretching is 406 GPa. A shear thickness vibration's k² is up to 6.2%, with the normal along (x, y, z) = (0.76, 0.00, 0.65). Its motion is along (x, y, z) = (0.00, 1.00, 0.00), with an e of 0.87 C/m² in size and a stiffness at zero field of 147 GPa. The static permittivity along that normal is 8.7.", "In a film that its substrate holds in the plane, the transverse coefficient e₃₁,f, which is the charge on its faces for a stretch in the plane, is up to 1.24 C/m² in size, with the film's normal along c. With that normal, e₃₁,f is −1.24 C/m² for a stretch along (x, y, z) = (0.71, −0.71, 0.00), against +1.24 for one across that. Of the −1.24, +0.49 comes from the electrons with the atoms held, and −1.73 from the atoms' shifts. The harvesting figure e₃₁,f²/ε is up to 17.5 GPa, with the normal along c, where the film's relative permittivity is 10.0.", "In size, the largest longitudinal d is 3.1 pC/N, along (x, y, z) = (0.58, 0.58, 0.58). The largest voltage coefficient g of a plate with electrodes on its faces, which is d over the free crystal's permittivity, both along its normal, is 38.3 mV m/N, along (x, y, z) = (0.60, 0.60, 0.53). The largest shear coefficient of any cut is 10.2 pC/N in size, with the field along c, and the shear in the plane normal to the field. The crystal isn't polar, so an equal pressure on all sides gives no polarisation.", "The remaining notes are on the crystal's structure and ground state.", "The crystal lies 33 meV per atom above another structure of this formula, one from the Materials Project in space group Pna2_1."]}, "run_times": {"this_property": ["r²SCAN DFPT Γ-point phonons, permittivity and Born charges with their ground state (8 atoms, 5×5×5 k-mesh, further k-points of its own for the field's response): 24 s on 4 vCPUs (AMD EPYC).", "r²SCAN single point with Berry-phase polarisation, 5 runs (8 atoms, 6×6×6 k-mesh): 6 to 13 s each on 4 vCPUs (AMD EPYC), summing to 42 s.", "Together these used 4.4 vCPU-minutes."]}}